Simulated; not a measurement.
{"formula": "Ti27CuP16", "space_group": "Cm", "property": "Bader charges", "method": {"name": "r²SCAN, with Bader's analysis of the density", "program": "our DFT code", "known_error": "In our tests on over 100 crystals, our DFT code's and VASP's mean charges of an element differed by 0.01 e in the median, and by about 0.3 e at most, in perchlorates, where our DFT code's match a calculation with all the electrons."}, "notes": ["Sites are numbered by element in the order of the structure's list, and are given only where an element's atoms differ by 0.05 e or more.", "A Bader charge is not an oxidation state: in a salt it's usually smaller, and in an alloy it also counts how the atoms share the space.", "Our own script averages the atoms' charges, and gives any maximum of the density on a bond between two like atoms of a non-metal or metalloid to those atoms.", "Electrons between the atoms, as in an electride, count as an atom's unless the density has a maximum there."], "caution": "The crystal's structure or ground state is in some doubt; see the notes after the results.", "structure": {"cell": {"a": 14.447, "b": 3.405, "c": 27.237, "beta": 104.64}, "sites": [["Ti", "2a", 0, 0, 0], ["Ti", "2a", -0.0012, 0, 0.5005], ["Ti", "2a", 0.0033, 0, 0.8309], ["Ti", "2a", 0.0048, 0, 0.3333], ["Ti", "2a", 0.0059, 0, 0.6627], ["Ti", "2a", 0.0064, 0, 0.1633], ["Ti", "2a", 0.1824, 0, 0.103], ["Ti", "2a", 0.1813, 0, 0.6003], ["Ti", "2a", 0.1983, 0, 0.9849], ["Ti", "2a", 0.2096, 0, 0.2291], ["Ti", "2a", 0.2086, 0, 0.7274], ["Ti", "2a", 0.343, 0, 0.3486], ["Ti", "2a", 0.3432, 0, 0.8469], ["Ti", "2a", 0.4327, 0, 0.2483], ["Ti", "2a", 0.4325, 0, 0.7461], ["Ti", "2a", 0.4997, 0, 0.5803], ["Ti", "2a", 0.5033, 0, 0.0817], ["Ti", "2a", 0.5739, 0, 0.9152], ["Ti", "2a", 0.5805, 0, 0.4202], ["Ti", "2a", 0.664, 0, 0.3151], ["Ti", "2a", 0.6638, 0, 0.8148], ["Ti", "2a", 0.7947, 0, 0.4369], ["Ti", "2a", 0.7978, 0, 0.9346], ["Ti", "2a", 0.8084, 0, 0.1788], ["Ti", "2a", 0.8064, 0, 0.6774], ["Ti", "2a", 0.8242, 0, 0.0606], ["Ti", "2a", 0.8237, 0, 0.5619], ["Cu", "2a", 0.1985, 0, 0.4925], ["P", "2a", 0.064, 0, 0.2567], ["P", "2a", 0.0647, 0, 0.7558], ["P", "2a", 0.1822, 0, 0.8856], ["P", "2a", 0.1827, 0, 0.3843], ["P", "2a", 0.3669, 0, 0.5026], ["P", "2a", 0.3728, 0, 0.0028], ["P", "2a", 0.3738, 0, 0.6328], ["P", "2a", 0.3752, 0, 0.1332], ["P", "2a", 0.6314, 0, 0.0304], ["P", "2a", 0.6299, 0, 0.5278], ["P", "2a", 0.6323, 0, 0.6587], ["P", "2a", 0.6338, 0, 0.1609], ["P", "2a", 0.825, 0, 0.2783], ["P", "2a", 0.8244, 0, 0.7763], ["P", "2a", 0.9418, 0, 0.9062], ["P", "2a", 0.9436, 0, 0.4088]], "relaxed_in": "r²SCAN", "starting_structure": "a calculated one from the Materials Project"}, "values": {"mean_charges_e": {"Ti": 1.15, "Cu": -0.24, "P": -1.92}, "charges_of_unlike_sites_e": {"Ti1": 1.19, "Ti2": 1.2, "Ti3": 0.96, "Ti4": 0.99, "Ti5": 1.2, "Ti6": 1.19, "Ti7": 1.22, "Ti8": 1.24, "Ti9": 0.99, "Ti10": 1.2, "Ti11": 1.2, "Ti12": 1.25, "Ti13": 1.24, "Ti14": 1.07, "Ti15": 1.09, "Ti16": 0.95, "Ti17": 0.95, "Ti18": 1.07, "Ti19": 1.25, "Ti20": 1.26, "Ti21": 1.24, "Ti22": 1.36, "Ti23": 1.21, "Ti24": 0.99, "Ti25": 0.99, "Ti26": 1.22, "Ti27": 1.27, "P1": -1.85, "P2": -1.86, "P3": -2.08, "P4": -1.95, "P5": -1.68, "P6": -1.92, "P7": -2.05, "P8": -2.03, "P9": -2.03, "P10": -1.64, "P11": -1.9, "P12": -1.92, "P13": -2.09, "P14": -2.08, "P15": -1.86, "P16": -1.82}, "mean_basin_volumes_Å3": {"Ti": 11.1, "Cu": 13.4, "P": 20.9}}, "ground_state": {"method": "r²SCAN", "program": "our DFT code", "energy_above_hull_meV_per_atom": 7, "magnetic_order": "ferromagnetic", "kind_of_order_is_decided_in_this_method": false}, "notes_on_the_results": {"notes": ["The remaining notes are on the crystal's structure and ground state.", "The magnetic order is undecided, since the lowest states are too close to rank with confidence. DFT often gives a metal weak moments that the real one lacks, so this one's may not be real."]}, "run_times": {"this_property": ["Our DFT code, r²SCAN single point with Bader charges (44 atoms, 160 k-points, spin-polarised): 21 min on 16 vCPUs (Intel Xeon)."]}}